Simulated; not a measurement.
{"formula": "La2Pd3AgAl4", "space_group": "P-4m2", "property": "Bader charges", "method": {"name": "r²SCAN, with Bader's analysis of the density", "program": "our DFT code", "known_error": "In our tests on over 100 crystals, our DFT code's and VASP's mean charges of an element differed by 0.01 e in the median, and by about 0.3 e at most, in perchlorates, where our DFT code's match a calculation with all the electrons."}, "notes": ["Sites are numbered by element in the order of the structure's list, and are given only where an element's atoms differ by 0.05 e or more.", "A Bader charge is not an oxidation state: in a salt it's usually smaller, and in an alloy it also counts how the atoms share the space.", "Our own script averages the atoms' charges, and gives any maximum of the density on a bond between two like atoms of a non-metal or metalloid to those atoms.", "Electrons between the atoms, as in an electride, count as an atom's unless the density has a maximum there."], "structure": {"cell": {"a": 4.441, "c": 10.204}, "sites": [["La", "2g", 0, 0.5, 0.2504], ["Pd", "1a", 0, 0, 0], ["Pd", "2g", 0, 0.5, 0.6259], ["Ag", "1b", 0.5, 0.5, 0], ["Al", "1c", 0.5, 0.5, 0.5], ["Al", "1d", 0, 0, 0.5], ["Al", "2g", 0, 0.5, 0.8711]], "relaxed_in": "r²SCAN", "starting_structure": "a calculated one from the Alexandria database"}, "values": {"mean_charges_e": {"La": 1.55, "Pd": -2.3, "Ag": -1.32, "Al": 1.28}, "charges_of_unlike_sites_e": {"Pd1": -1.69, "Pd2": -2.6, "Al1": 1.32, "Al2": 1.31, "Al3": 1.25}, "mean_basin_volumes_Å3": {"La": 22.4, "Pd": 29.4, "Ag": 24.7, "Al": 10.9}}, "ground_state": {"method": "r²SCAN", "program": "our DFT code", "energy_above_hull_meV_per_atom": 40, "magnetic_order": "none"}, "run_times": {"this_property": ["Our DFT code, r²SCAN single point with Bader charges (10 atoms, 432 k-points): 42 s on 4 vCPUs (AMD EPYC)."]}}